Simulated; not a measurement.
{"formula": "CoMnO3", "space_group": "R-3", "property": "band gap", "method": {"name": "HSE06, without phonons or spin–orbit coupling", "program": "dft", "known_error": "In our tests on 44 magnetic insulators of 3d metals, HSE06 missed the measured gap, mostly an edge of absorption, by 0.7 eV on average, and was usually too wide."}, "notes": ["The least direct gap is taken within one spin.", "HSE06's band edges were sought on its k-mesh, at points where the ground state's bands lie at or near their edges, and where its own levels pointed to a narrower gap. So a place that symmetry doesn't fix is usually taken from those bands, and is only rough.", "Coordinates of k are in the reciprocal axes of the conventional cell.", "The remaining notes are on the crystal's structure and ground state.", "r²SCAN+U can choose the wrong magnetic order, or give one to a crystal that really has none."], "structure": {"cell": {"a": 4.942, "c": 13.745}, "sites": [["Co", "6c", 0, 0, 0.139], ["Mn", "6c", 0, 0, 0.3421], ["O", "18f", 0.0167, 0.3729, 0.9229]], "relaxed_in": "r²SCAN+U (U = 2.3 eV on Co and 1.7 eV on Mn)", "starting_structure": "a calculated one from the Materials Project"}, "values": {"band_gap_eV": 2.31, "gap_type": "indirect", "valence_top_at": "near k = (0.56, −0.33, 0.56)", "conduction_bottom_at": "near k = (0.27, 0.38, 0.57)", "least_direct_gap_eV": 2.35, "least_direct_gap_at": "near k = (0.68, −0.37, 0.44)", "sizes_of_the_largest_moments_within_atomic_spheres_μB": {"Mn": 2.6, "Co": 2.57}}, "ground_state": {"method": "r²SCAN+U", "program": "dft", "energy_above_hull_meV_per_atom": 0, "band_gap_eV": 1.51, "magnetic_order": "ferrimagnetic"}, "notes_on_the_results": {"notes": ["At their nearest, the two edges' k-points lie 0.23 Å⁻¹ apart.", "Both edges belong to the spin of the negative moments."]}, "run_times": {"this_property": ["HSE06 single point with band energies (10 atoms, 81 k-points, bands at 3 k-points, spin-polarised): 13 min on 16 vCPUs (AMD EPYC)."]}}